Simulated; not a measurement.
{"formula": "Ti3Ir", "space_group": "Pm-3n", "property": "relaxed structure and ground state", "method": {"name": "revPBE", "program": "dft", "in_general": "The crystal is relaxed with density functional theory in a plane-wave PAW code, using revPBE, a GGA functional, with spin. DFT starts from a learned potential's guess (PET-MAD or PET-OMat) where that lies near the starting structure, and from the starting structure too where the guess goes far. A few collinear magnetic orders are tried wherever a moment survives, and the relaxation keeps the starting symmetry unless such an order lowers it. All this is at 0 K, for perfectly ordered crystals, without zero-point energy, spin–orbit coupling, a Hubbard U or long-range dispersion forces."}, "structure": {"cell": {"a": 5.043}, "sites": [["Ti", "6c", 0.25, 0, 0.5], ["Ir", "2a", 0, 0, 0]], "relaxed_in": "revPBE", "starting_structure": "a measured one from the Crystallography Open Database", "before_relaxation": {"space_group": "Pm-3n", "cell": {"a": 5.009}, "sites": [["Ti", "6c", 0.25, 0, 0.5], ["Ir", "2a", 0, 0, 0]]}}, "values": {"volume_Å3_per_atom": 16.03, "density_g_per_cm3": 8.7, "formation_energy_eV_per_atom": -0.561, "band_gap_eV": 0.0, "magnetic_order": "none"}, "measured": ["Measured at an unlisted temperature: a = 5.009 Å (Eremenko et al., Soviet Powder Metallurgy and Metal Ceramics 5, 487, 1966; COD 1537950). The relaxed volume is 2.0% larger."], "notes_on_the_results": {"notes": ["Relaxed Ti₃Ir: space group Pm-3n, 8 atoms in the primitive cell, 16.03 Å³ per atom, 8.70 g/cm³", "Neighbours: Ti has 10 Ti (2 at 2.52 and 8 at 3.09 Å) and 4 Ir at 2.82 Å. Ir has 12 Ti at 2.82 Å [icosahedron].", "Formation energy: −0.561 eV per atom, from hcp Ti (space group P6_3/mmc) and fcc Ir (space group Fm-3m).", "Magnetism: no moments. No lower state came from starting with parallel or opposed spins.", "Band gap (revPBE): none, so it is a metal. The density of states at the Fermi level, averaged over about 0.1 eV, is 1.55 per eV per atom."]}, "run_times": {"this_calculation": ["revPBE single point, 16 runs: from 3 s (8 atoms, 256 k-points, light settings) to 34 s (16 atoms, 128 k-points, spin-polarised, light settings) on 4 vCPUs (AMD EPYC), summing to 2.6 min.", "revPBE relaxation (8 atoms, 500 k-points, 6 steps): 7 s on 4 vCPUs (AMD EPYC).", "revPBE single point with band energies (8 atoms, 500 k-points, bands at 78 k-points): 6 s on 4 vCPUs (AMD EPYC).", "Together these used 11 vCPU-minutes."]}}